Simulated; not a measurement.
{"formula": "TlMoHBr6", "space_group": "C2", "property": "band gap", "method": {"name": "HSE06, without phonons or spin–orbit coupling", "program": "dft", "known_error": "In our one test on a magnet of a 4d or 5d metal HSE06's gap was about 2 eV wider than the measured one, and in 44 magnetic insulators of 3d metals it missed by 0.7 eV on average."}, "notes": ["Whether the gap is direct is judged in the zone of the magnetic cell, which is twice as large as the crystal's primitive cell and folds its bands.", "Spin–orbit coupling, which is left out, may narrow this gap.", "In our tests on 202 insulators with thallium, it took 0.15 eV off the gap in the median, and up to 1.0.", "An atomic sphere holds only a third to three quarters of a 4d or 5d ion's spin.", "The remaining notes are on the crystal's structure and ground state.", "r²SCAN+U+rVV10 can choose the wrong magnetic order, or give one to a crystal that really has none."], "caution": "The crystal's structure or ground state is in some doubt; see the notes after the results.", "structure": {"cell": {"a": 6.924, "b": 12.813, "c": 6.562, "beta": 112.99}, "sites": [["Tl", "2a", 0, 0, 0], ["Mo", "2a", 0, 0.3086, 0], ["H", "2b", 0, 0.3092, 0.5], ["Br", "4c", 0.2131, 0.3018, 0.7438], ["Br", "4c", 0.237, 0.4542, 0.2486], ["Br", "4c", 0.2446, 0.6693, 0.7508]], "relaxed_in": "r²SCAN+U+rVV10 (U = 2.7 eV on Mo)", "starting_structure": "a calculated one from the Alexandria database"}, "values": {"band_gap_eV": 1.12, "gap_type": "indirect", "least_direct_gap_eV": 1.17, "band_gap_with_spin_orbit_eV": null, "sizes_of_the_largest_moments_within_atomic_spheres_μB": {"Mo": 2.08, "Tl": 0.18}}, "ground_state": {"method": "r²SCAN+U+rVV10", "program": "dft", "energy_above_hull_meV_per_atom": 69, "band_gap_eV": 0.61, "band_gap_with_spin_orbit_eV": 0.59, "magnetic_order": "antiferromagnetic"}, "notes_on_the_results": {"notes": ["HSE06 with spin–orbit coupling isn't set up here for magnets. The change that the coupling makes in r²SCAN+U+rVV10 would leave a gap of 1.10 eV, but what it does to this partly filled shell there needn't hold in HSE06.", "The remaining notes are on the crystal's structure and ground state.", "The crystal's relaxation began in space group P1 with 9 atoms in the primitive cell, and ended within 0.03 Å of the higher symmetry of space group C2.", "The gap in r²SCAN+U+rVV10 may be too narrow, but a U on Mo or W can also open a gap in a crystal that is really a metal."]}, "run_times": {"this_property": ["HSE06 single point with band energies (18 atoms, 18 k-points, bands at 9 k-points, spin-polarised): 67 s on 32 vCPUs (Intel Xeon)."]}}